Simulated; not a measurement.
{"formula": "BiCuTeO6", "space_group": "P2/c", "property": "refractive index and optical absorption", "method": {"name": "r²SCAN by independent particles, moved to HSE06's gap, without excitons, local fields, phonons or spin–orbit coupling", "program": "dft", "known_error": "We have no test on magnets, and in our tests on 54 other crystals with direct gaps over 1.2 eV, it missed the refractive index measured below the gap by 3% on average."}, "notes": ["The onsets share the error of HSE06's gap. In our tests on nine magnetic oxides of copper, HSE06's gap was always wider than the measured one, by 1.4 eV on average.", "The remaining notes are on the crystal's structure and ground state.", "r²SCAN binds monovalent Cu in oxides too weakly against divalent Cu and the metal, by about 0.1 eV for each Cu atom in our test against measurement. So it makes Cu₂O unstable against CuO and Cu, though the real one is stable.", "r²SCAN can choose the wrong magnetic order, or give one to a crystal that really has none."], "caution": "Some of these results are doubtful; see the notes after them.", "structure": {"cell": {"a": 5.671, "b": 9.587, "c": 10.22, "beta": 115.92}, "sites": [["Bi", "2e", 0, 0.1407, 0.25], ["Bi", "2f", 0.5, 0.6634, 0.25], ["Cu", "4g", 0.2638, 0.3102, 0.0416], ["Te", "2e", 0, 0.4631, 0.25], ["Te", "2f", 0.5, 0.9921, 0.25], ["O", "4g", 0.2069, 0.4671, 0.1424], ["O", "4g", 0.2177, 0.3139, 0.374], ["O", "4g", 0.2408, 0.3954, 0.8731], ["O", "4g", 0.2483, 0.1444, 0.1354], ["O", "4g", 0.2838, 0.1473, 0.6247], ["O", "4g", 0.2993, 0.0033, 0.3629]], "relaxed_in": "r²SCAN", "starting_structure": "a guess, made by putting other elements into a known structure and scaling its cell"}, "values": {"refractive_index_at_long_wavelengths": 2.26, "electronic_permittivity": 5.12, "refractive_index_at_589_nm": 2.96, "refractive_index_at_589_nm_by_polarisation": {"nearly perpendicular to the bc plane": 2.51, "at 4° from c": 3.12, "along b": 3.22}, "birefringence_at_long_wavelengths": 0.291, "birefringence_at_589_nm": 0.713, "abbe_number": null, "onset_of_direct_absorption_at_1_per_μm_eV": 1.92, "onset_above_band_gap_eV": 0.05, "onset_of_direct_absorption_at_10_per_μm_eV": 2.05, "direct_absorption_at_589_nm_per_μm": 16, "efficiency_of_an_ideal_solar_cell_0.5_μm_thick_by_direct_absorption_percent": 24.0}, "ground_state": {"method": "r²SCAN", "program": "dft", "energy_above_hull_meV_per_atom": 175, "magnetic_order": "antiferromagnetic"}, "notes_on_the_results": {"notes": ["Every transition is moved up by 1.19 eV, which makes the least direct gap 1.86 eV, as in HSE06. That is also its band gap.", "The transition across r²SCAN's least direct gap is forbidden or nearly so: its Kane energy 2|p|²/m is under 0.01 eV. No transition at that point up to 3.0 eV higher has a mean Kane energy of 1 eV.", "The polarisations' onsets lie close together: their spread, from where one reaches 1 per μm to where all do, is 0.04 eV.", "Up to 9 eV, the mean ε₂, smoothed by 0.1 eV, has 5 peaks, of which the lowest in energy and the most prominent are 5.2 at 2.3 eV, 2.5 at 3.0 eV, 2.9 at 5.0 eV and 3.1 at 5.9 eV.", "Light of 589 nm lies above the direct gap, so the index there is the real part of a complex one, which we haven't tested and which can change fast with the wavelength. The mean index doesn't rise from 656 nm to 486, where it is 2.77 and 1.95, so it has no Abbe number.", "Sunlight (AM1.5G) offers 17.9 mA/cm² above the band gap of 1.86 eV, of which a film 500 nm thick on a mirror, with no reflection at its front, absorbs 16.7. With only the radiative loss of a perfect absorber with that gap, a film's efficiency would be 24.0%. That is as uncertain as the absorption near the edge.", "The shift exceeds the gap that it corrects, so the strength of the absorption near the edge is uncertain. Where that absorption is strong, the index is uncertain too, even at long wavelengths. In a magnet one shift for all transitions is crude, and those within an ion's own shell, which colour many such crystals, are missing. If p, d or f levels of Bi and Te form a band edge, spin–orbit coupling mixes them, which can brighten a weak or forbidden transition, though not one that parity forbids.", "The remaining notes are on the crystal's structure and ground state.", "The crystal's relaxation began in space group P-31c with 18 atoms in the primitive cell, and didn't keep that symmetry.", "The ground state's band edges weren't searched for again with spin–orbit coupling, so its gap with that may be too wide.", "Without a U, the gap in r²SCAN of a compound with moments on an open d shell can be several times too narrow."]}, "run_times": {"this_property": ["HSE06 single point with band energies (72 atoms, 6 k-points, bands at 1 k-point, spin-polarised): 88 s on 32 vCPUs (AMD EPYC).", "r²SCAN single point with independent-particle optics (72 atoms, 192 k-points, 557 bands, k·p interpolation between the k-points, spin-polarised): 10 min on 32 vCPUs (AMD EPYC).", "r²SCAN single point with independent-particle optics (72 atoms, 192 k-points, 1 k-point for the optics, 91 empty bands, spin-polarised): 21 min on 32 vCPUs (AMD EPYC).", "Together these used 17 vCPU-hours."]}}